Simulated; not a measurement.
{"formula": "PuH2Br", "space_group": "R-3m", "property": "relaxed structure and formation energy", "method": {"name": "r²SCAN+rVV10", "program": "dft", "known_error": "On compounds of Pa to Cm in our tests, with or without rVV10, it missed over 50 measured formation enthalpies by 0.07 to 0.08 eV per atom and 147 volumes by 2.2% on average."}, "notes": ["A learned potential took the relaxation's first steps, and DFT finished it. No distortion of lower symmetry was looked for, except any that an order of spins or orbitals brings, so the crystal may be unstable against one.", "The values with spin–orbit coupling rest on a further run, with no atom moved and the spins started along c. All the others leave it out. With Pa to Cm we haven't tested the coupling's effect on the formation energy against measurement, and it can differ much between functionals and between programs.", "The hull is built from a list of measured and predicted phases of these elements, in the same method. Most of those were relaxed by a learned potential and then loosely by DFT, which in a few left the potential's cell as it was.", "In our tests the cohesive energies of Th to Cm missed by up to 1 eV per atom.", "The density takes Pu's mass number as 244.", "The formation energy leaves out zero-point energy, which matters with so much hydrogen.", "A label such as H1 counts that element's sites, in the structure's order.", "Our list of phases has no other structure of this formula, so none was compared.", "A partly filled 5f shell has several states in r²SCAN, and a calculation can end in one that is up to 0.1 eV per atom above the lowest, with another gap and another ranking of the magnetic orders.", "The moments on plutonium are the spins alone, without the orbital moment, which opposes the spin and is usually as large or larger. The real moments on plutonium, and their order, may be quite different, or they may vanish. With five 5f electrons plutonium's real moment is about 1 μB at most, and with six it is zero, so a larger spin here doesn't mean a larger real moment.", "Plutonium has no stable isotope, so this crystal is radioactive.", "With spin–orbit coupling a gap in r²SCAN+rVV10 is usually too narrow, so it needn't be nearer the real one than the gap without.", "r²SCAN+rVV10 can choose the wrong magnetic order, or give one to a crystal that really has none."], "caution": "Some of these results are doubtful; see the notes after them.", "values": {"formation_energy_eV_per_atom": -1.074, "energy_above_hull_meV_per_atom": 0, "cohesive_energy_eV_per_atom": 3.54, "band_gap_eV": 0.88, "gap_is_direct": false, "least_direct_gap_eV": 0.91, "density_g_per_cm3": 8.17, "volume_Å3_per_atom": 16.56, "magnetic_order": "antiferromagnetic", "kind_of_order_is_decided_in_this_method": true, "net_moment_μB_per_formula_unit": 0.0, "formation_energy_with_spin_orbit_eV_per_atom": -1.059, "band_gap_with_spin_orbit_eV": 0.55, "dimensions_of_bonding": 2, "is_polar": false, "nearest_neighbours_Å": {"Pu–H": 2.23, "H–Br": 2.96}, "neighbours": {"Pu": "7 H (3 at 2.23, 1 at 2.29 and 3 at 2.43 Å) and 3 Br at 2.98 Å", "H1": "4 Pu (1 at 2.29 and 3 at 2.43 Å)", "H2": "3 Pu at 2.23 Å", "Br": "1 H at 2.96 Å and 3 Pu at 2.98 Å"}, "shortest_distances_of_other_pairs_Å": {"Pu–Pu": 3.84}, "lowest_mixture_of_other_formulas": [{"formula": "PuH3", "space_group": "P6_3/mmc", "share_of_atoms": 0.5, "formation_energy_eV_per_atom": -0.588, "structure_is_from": "the Materials Project"}, {"formula": "PuHBr2", "space_group": "R3m", "share_of_atoms": 0.5, "formation_energy_eV_per_atom": -1.549, "structure_is_from": "Alexandria"}], "energy_above_that_mixture_meV_per_atom": -5}, "structure": {"cell": {"a": 3.842, "c": 31.096}, "sites": [["Pu", "6c", 0, 0, 0.1141], ["H", "6c", 0, 0, 0.1877], ["H", "6c", 0, 0, 0.4544], ["Br", "6c", 0, 0, 0.283]], "relaxed_in": "r²SCAN+rVV10", "before_relaxation": {"source": "a calculated one, made by putting other elements into a structure from the Materials Project or the Crystallography Open Database and relaxing it with the learned potential PET-OMat", "space_group": "R-3m", "cell": {"a": 3.821, "c": 32.686}, "sites": [["Pu", "6c", 0, 0, 0.1176], ["H", "6c", 0, 0, 0.1874], ["H", "6c", 0, 0, 0.4573], ["Br", "6c", 0, 0, 0.2768]]}}, "notes_on_the_results": {"notes": ["Through its 7 H and 3 Br, Pu shares faces with 6 Pu, and edges with 3 Pu.", "The strongest bonds, judged by their lengths, form layers, and the shortest contact between those is Br–Br at 3.84 Å.", "The formation energy is relative to distorted δ-Pu (not its usual form, antiferromagnetic in r²SCAN+rVV10, unlike the real metal), H₂ molecules and solid Br₂.", "In its magnetic order, a distortion shifts atoms by up to 0.01 Å, which is averaged out in the structure that is given.", "Its gap is called direct or indirect in the zone of the magnetic cell, which is twice as large as the crystal's primitive cell and folds its bands. r²SCAN puts the filled 5f levels of plutonium too high and the empty ones too low, so the real gap may be much wider than r²SCAN's.", "A run with spin–orbit coupling can settle in several states, so it was started both afresh and from the saved density of a run without the coupling. The start from the density gives the values with the coupling, since it ended 79 meV per Pu atom below the fresh start, which had a gap of 0.38 eV. These starts can't rule out a still lower state. Each run that read the density was on the DFT code, and its time includes a repeat of the run that saved it."]}, "run_times": {"relaxation_and_ground_state": ["r²SCAN+rVV10 single point, 9 runs (8 atoms, spin-polarised): from 33 s to 3.7 min (both of those: 169 k-points, light settings) on 4 vCPUs (Intel Xeon), summing to 11 min.", "r²SCAN+rVV10 single point, 11 runs (spin-polarised, light settings): from 16 s (16 atoms, 121 k-points) to 7.2 min (16 atoms, 196 k-points) on 16 vCPUs, summing to 14 min.", "r²SCAN+rVV10 relaxation, 6 runs (spin-polarised): from 20 s (8 atoms, 784 k-points, 2 steps) to 5.9 min (8 atoms, 676 k-points, 11 steps) on 16 vCPUs, summing to 17 min.", "r²SCAN+rVV10 relaxation (16 atoms, 150 k-points, spin-polarised, 5 steps): 5.8 min on 32 vCPUs (Intel Xeon).", "r²SCAN+rVV10 relaxation, with its SCF unconverged, 2 runs (spin-polarised): 30 s (8 atoms, 300 k-points) and 1.7 min (16 atoms, 150 k-points) on 16 vCPUs.", "r²SCAN+rVV10 single point with band energies, 3 runs (16 atoms, spin-polarised): from 25 s (48 k-points, bands at 14 k-points) to 59 s (150 k-points, bands at 52 k-points) on 16 vCPUs, summing to 1.8 min.", "r²SCAN+rVV10+SOC single point with band energies, 2 runs (16 atoms, 48 k-points): 4.0 min (bands at 14 k-points) and 14 min (with a search for the band edges over many further k-points) on 16 vCPUs.", "r²SCAN+rVV10+SOC single point with band energies, 2 runs (16 atoms, 48 k-points): 12 min (bands at 14 k-points) and 50 min (with a search for the band edges over many further k-points) on 4 vCPUs (Intel Xeon).", "Together these used 22 vCPU-hours."]}}